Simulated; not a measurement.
{"formula": "SrAlSi", "space_group": "P6_3/mmc", "property": "electric field gradients and quadrupole couplings", "method": {"name": "r²SCAN", "program": "dft", "known_error": "In our tests on 74 crystals, 83 quadrupole couplings of various elements lay typically 10% from the measured ones, and within 25% four times in five, though small ones can be far off."}, "notes": ["The gradients are for atoms at rest. Vzz is the tensor's principal value of largest size. A coupling is the size of eQVzz/h, for the isotope's tabulated quadrupole moment Q (Stone, IAEA, INDC(NDS)-0833, 2021). A site's number counts its element's sites in the structure's order."], "caution": "Some of these results are doubtful; see the notes after them.", "values": {"sites": {"Sr1": {"Vzz_1e21_V_per_m2": 0.5, "asymmetry": 0.0, "isotope": "87Sr", "quadrupole_coupling_size_MHz": 3.7, "highest_NQR_line_MHz": 0.616}, "Sr2": {"Vzz_1e21_V_per_m2": 1.65, "asymmetry": 0.0, "isotope": "87Sr", "quadrupole_coupling_size_MHz": 12.2, "highest_NQR_line_MHz": 2.03}, "Al": {"Vzz_1e21_V_per_m2": 0.63, "asymmetry": 0.0, "Vzz_axis": "along c", "isotope": "27Al", "quadrupole_coupling_size_MHz": 2.25, "highest_NQR_line_MHz": 0.675}, "Si": {"Vzz_1e21_V_per_m2": 0.35, "asymmetry": 0.0}}}, "structure": {"cell": {"a": 4.25, "c": 19.133}, "sites": [["Sr", "2a", 0, 0, 0], ["Sr", "2b", 0, 0, 0.25], ["Al", "4f", "1/3", "2/3", 0.1283], ["Si", "4f", "1/3", "2/3", 0.6217]], "relaxed_in": "r²SCAN", "starting_structure": "a calculated one from the Alexandria database"}, "ground_state": {"method": "r²SCAN", "program": "dft", "energy_above_hull_meV_per_atom": 0, "magnetic_order": "none"}, "notes_on_the_results": {"notes": ["At Al, a coarser mesh of k-points changes the gradient by 7%.", "By Löwdin's projections, Al's p orbital along the axis of Vzz holds 0.86 electrons, and the two across it 0.69 each on average. These counts move charge from anions to cations, so they compare only between sites with like neighbours, and to about 0.03 electron. In our tests an imbalance of under 0.2 electron followed the gradient poorly.", "At Sr1, Sr2 and Si, a coarser mesh of k-points may change the gradient by up to a quarter, or by 0.04 × 10²¹ V/m² where it is small."]}, "run_times": {"this_property": ["r²SCAN single point with electric field gradients (12 atoms, 900 k-points): 7 s on 16 vCPUs (AMD EPYC).", "r²SCAN single point with electric field gradients (12 atoms, 432 k-points): 10 s on 4 vCPUs (AMD EPYC).", "r²SCAN single point (12 atoms, 432 k-points): 15 s on 4 vCPUs (AMD EPYC).", "Together these used 3.5 vCPU-minutes."]}}